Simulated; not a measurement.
{"formula": "Sr4RhAg3", "space_group": "Pmm2", "property": "orbital make-up of the electronic states", "method": {"name": "r²SCAN, with Löwdin's projections of the states", "program": "our DFT code", "known_error": "In our tests on 61 crystals, our DFT code and VASP agreed within 0.05 eV on a centre and 1 point on a share nine times in ten, but another choice of orbitals often changes a share by 10 to 60% of itself, and typically moves a centre by 0.1 eV, or by 0.3 for an early metal's d and 0.7 for a metal's p."}, "notes": ["Our DFT code projects the states on free atoms' orbitals, made orthogonal by Löwdin's method, and our own script averages over energy, so counts and shares are approximate.", "A shell's centre is the mean energy of the middle 80% of its filled states, over all its element's atoms, and its marks are the means around their 10% and 90% points. Its count includes its share of the bonds, so a formally empty shell has one too.", "Energies are from the Fermi level, and states are counted down to −12 eV. A shell may have gaps between its marks, so its centre is a mean and needn't be a level. Weight in a distant band can pull a mark far out, and the centre too.", "Densities of states are of both spins, and are converged to about 5%, except beside narrow peaks and in dips. Those at the Fermi level are averaged over about 0.1 eV, so beside a steep edge they take in its tail.", "The empty d shell of Sr is projected on for the shares, and not for the counts.", "The d shell of Sr is wide enough to take in part of the neighbours' states, so its weight at the Fermi level can be too high."], "caution": "Some of these results are doubtful; see the notes after them.", "values": {"filled_shells": {"Rh 4d": {"electrons_per_atom": 9.0, "centre_eV": -1.26, "lower_mark_eV": -2.0, "upper_mark_eV": -0.7}, "Ag 4d": {"electrons_per_atom": 9.9, "centre_eV": -5.02, "lower_mark_eV": -5.6, "upper_mark_eV": -4.5}}, "states_at_the_fermi_level_per_eV_per_atom": 0.54, "mean_states_per_eV_per_atom_in_ranges_from_the_fermi_level": {"−1.5 to 0 eV": 0.94, "−0.3 to 0 eV": 0.52, "0 to 0.3 eV": 0.48, "0 to 1.5 eV": 0.72}, "shares_at_the_fermi_level_percent": {"Sr 4d": 47, "Rh 4d": 11, "Ag 4d": 2, "the rest": 40}, "states_at_the_fermi_level_per_eV_per_atom_of_its_element": {"Sr 4d": 0.51, "Rh 4d": 0.48, "Ag 4d": 0.028}}, "structure": {"cell": {"a": 4.416, "b": 4.668, "c": 11.604}, "sites": [["Sr", "1a", 0, 0, 0], ["Sr", "1b", 0, 0.5, 0.3043], ["Sr", "1c", 0.5, 0, 0.5385], ["Sr", "1d", 0.5, 0.5, 0.7969], ["Rh", "1a", 0, 0, 0.7284], ["Ag", "1b", 0, 0.5, 0.597], ["Ag", "1c", 0.5, 0, 0.2256], ["Ag", "1d", 0.5, 0.5, 0.09]], "relaxed_in": "r²SCAN", "starting_structure": "a calculated one from the Alexandria database"}, "ground_state": {"method": "r²SCAN", "program": "our DFT code", "energy_above_hull_meV_per_atom": 21, "magnetic_order": "none"}, "notes_on_the_results": {"notes": ["Within 1.5 eV of the Fermi level the density of states, per eV and atom and averaged over about 0.1 eV, is highest (2.02) at −1.30 eV. It stays above half of that from −1.63 to −0.98 eV, which reaches beyond those 1.5 eV. Within 1.5 eV of the Fermi level it is lowest (0.33) at −0.50 eV.", "The rest of the states lies in shells that aren't named, such as most elements' outer s, or in no orbital, as between the atoms. At the Fermi level it is so large that the named shells are a poor description. Most metals' empty p shells aren't projected on, so their neighbours' counts and shares take in part of that weight."]}, "run_times": {"this_property": ["Our DFT code, r²SCAN single point with density of states, 2 runs (8 atoms, 192 k-points, 1,260-point k-mesh for the density of states): 49 to 79 s each on 16 vCPUs.", "Of these, the runs added for the analysis of the shells (methods run: r²SCAN) used 21 vCPU-minutes.", "Of these, the runs added for the analysis of the Fermi level (methods run: r²SCAN) used 13 vCPU-minutes.", "A calculation may also rest on runs that weren't added for it."]}}